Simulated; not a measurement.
{"formula": "ZrV2", "space_group": "P6_3/mmc", "property": "electron–phonon coupling and superconductivity", "method": {"name": "An attempt at harmonic phonons and their coupling to the electrons by linear response in r²SCAN, without spin–orbit coupling", "program": "dft", "known_error": "In our tests, several metals that have been made had an imaginary phonon in PBEsol, and of the 48 that didn't, three had one in r²SCAN."}, "notes": ["The run wasn't on the structure given, but on the one to which it relaxes again in r²SCAN without moments.", "The remaining notes are on the crystal's structure and ground state.", "r²SCAN can give a metal moments that are too large, or that the real one lacks, and can choose the wrong order."], "caution": "The crystal's structure or ground state is in some doubt; see the notes after the results.", "values": {"electron_phonon_coupling_lambda": null, "superconducting_temperature_K": null}, "structure": {"cell": {"a": 5.211, "c": 8.685}, "sites": [["Zr", "4f", "1/3", "2/3", 0.0649], ["V", "2a", 0, 0, 0], ["V", "6h", 0.8329, 0.6658, 0.25]], "relaxed_in": "r²SCAN", "starting_structure": "a calculated one from the Materials Project"}, "ground_state": {"method": "r²SCAN", "program": "dft", "energy_above_hull_meV_per_atom": 48, "magnetic_order": "ferrimagnetic", "kind_of_order_is_decided_in_this_method": false}, "notes_on_the_results": {"notes": ["No value is given. The ground state has moments, which a run in PBEsol didn't keep, and this calculation is of the crystal without them.", "In r²SCAN it has an imaginary harmonic phonon, of 3.8i meV at q = (0.33, 0, 0) in the reciprocal axes of the cell that is given. The crystal may distort, or be held by its atoms' own motion, or the functional may be wrong. A mode this small can also come from too few k-points. In that phonon, V has 69% of the atoms' mean square displacement and Zr 31%. That displacement is 100% along c. Of the mean square motion between V and its nearest neighbours (V), 25% is along the bonds and the rest across them.", "The remaining notes are on the crystal's structure and ground state.", "The magnetic order is undecided, since the lowest states are too close to rank with confidence."]}, "run_times": {"this_property": ["r²SCAN single point, 2 runs (12 atoms): 5 s (75 k-points) and 15 s (600 k-points) on 4 vCPUs (AMD EPYC).", "r²SCAN relaxation (12 atoms, 245 k-points, 8 steps): 14 s on 16 vCPUs (AMD EPYC).", "r²SCAN DFPT electron–phonon coupling with its ground state, Boltzmann resistivity and Eliashberg equations, stopped early after an imaginary phonon (12 atoms, 144 k-points, 18-point q-mesh): 3.9 min on 60 vCPUs (Intel Xeon).", "Together these used 4.0 vCPU-hours."]}}